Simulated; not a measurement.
{"formula": "MnPtSn", "space_group": "F-43m", "property": "relaxed structure and ground state", "method": {"name": "rev-vdW-DF2", "program": "VASP 6.6.1", "in_general": "The crystal is relaxed with density functional theory in VASP, a plane-wave PAW code, using rev-vdW-DF2, a nonlocal van der Waals functional, with spin. DFT starts from a learned potential's guess (PET-MAD or PET-OMat) where that lies near the starting structure, and from the starting structure too where the guess goes far. A few collinear magnetic orders are tried wherever a moment survives, and the relaxation keeps the starting symmetry unless such an order lowers it. All this is at 0 K, for perfectly ordered crystals, without zero-point energy, spin–orbit coupling or a Hubbard U. VASP gives the energies, forces and stresses, and our own optimiser moves the atoms and the cell, with the stress corrected for the finite cutoff.", "caveats": ["This functional's exchange is a GGA's, which makes a magnetic insulator's gap far too narrow, or closes it. In our test rev-vdW-DF2 gave NiCl₂ 1.0 eV, where HSE06 gave 4.2."]}, "notes": ["This functional's exchange is a GGA's, which makes a magnetic insulator's gap far too narrow, or closes it. In our test rev-vdW-DF2 gave NiCl₂ 1.0 eV, where HSE06 gave 4.2."], "values": {"volume_Å3_per_atom": 19.61, "density_g_per_cm3": 10.41, "formation_energy_eV_per_atom": -0.28, "band_gap_eV": 0.0, "magnetic_order": "ferromagnetic", "net_spin_moment_μB_per_formula_unit": 3.6, "largest_atomic_spin_moment_μB": 3.67}, "structure": {"cell": {"a": 6.174}, "sites": [["Mn", "4a", 0, 0, 0], ["Pt", "4c", 0.25, 0.25, 0.25], ["Sn", "4b", 0.5, 0.5, 0.5]], "relaxed_in": "rev-vdW-DF2", "starting_structure": "a measured one from the Crystallography Open Database", "before_relaxation": {"space_group": "F-43m", "cell": {"a": 6.263}, "sites": [["Mn", "4a", 0, 0, 0], ["Pt", "4c", 0.25, 0.25, 0.25], ["Sn", "4b", 0.5, 0.5, 0.5]]}}, "measured": ["Measured at an unlisted temperature: a = 6.263 Å (Masumoto and Watanabe, Transactions of the Japan Institute of Metals, 1973; COD 1522488). The relaxed volume is 4.2% smaller."], "notes_on_the_results": {"notes": ["Relaxed MnPtSn: space group F-43m, 3 atoms in the primitive cell, 19.61 Å³ per atom, 10.41 g/cm³", "Neighbours: Mn has 4 Pt at 2.67 Å and 6 Sn at 3.09 Å. Pt has 4 Sn at 2.67 Å and 4 Mn at 2.67 Å. Sn has 4 Pt at 2.67 Å and 6 Mn at 3.09 Å.", "Formation energy: −0.280 eV per atom, from antiferromagnetic γ-Mn (space group I4/mmm, not its usual form), fcc Pt (space group Fm-3m) and grey Sn (space group Fd-3m).", "Magnetism: ferromagnetic, with a net moment of 3.60 μB per formula unit (μ₀M = 0.714 T). The moments within atomic spheres, whose radii are about 0.4 of each atom's shortest bond and so grow with it, are Mn 3.67, Pt 0.04, Sn −0.09 μB.", "This is the lowest state found from five collinear starts. On the structure relaxed from parallel spins, rougher runs with fewer k-points give the states these energies in meV per Mn, by the share of Mn–Mn pairs that are opposed: parallel, 0; 1/4 at 4.37 Å and half at 6.18 Å, +23; half at 4.37 Å and all at 6.18 Å, +65; 2/3 at 4.37 Å and 1/3 at 6.18 Å, +84. With each relaxed and with the full k-points, the best other state of short period lies 63 meV per Mn higher. An order that turns over less often, as with two layers up and two down, or unevenly, as with one spin in four, lies closer to parallel spins, at +29 meV per Mn with the full k-points, but isn't counted as the best other state. The list leaves out further states, from +101 up.", "Band gap (rev-vdW-DF2): none, so it is a metal. The density of states at the Fermi level, averaged over about 0.1 eV, is 0.67 per eV per atom. Its spin polarisation is 27%, in favour of the minority spin."]}, "run_times": {"this_calculation": ["VASP, rev-vdW-DF2 single point, 10 runs (spin-polarised): from 25 s (3 atoms, 432 k-points, light settings) to 9.3 min (12 atoms, 432 k-points) on 16 vCPUs, summing to 23 min.", "The learned potential PET-OMat, finite-difference Hessian to precondition DFT's relaxation, 4 runs: from 14 s to 15 s (both of those: 3 atoms) on 4 vCPUs (AMD EPYC), summing to 57 s.", "VASP, rev-vdW-DF2 relaxation, 4 runs (spin-polarised): from 1.8 min (3 atoms, 7×7×7 k-mesh, 3 steps) to 7.0 min (12 atoms, 100 k-points, 3 steps) on 16 vCPUs (AMD EPYC), summing to 17 min.", "VASP, rev-vdW-DF2 single point with band energies (3 atoms, 12×12×12 k-mesh, bands at 72 k-points, spin-polarised): 93 s on 16 vCPUs (AMD EPYC).", "Together these used 11 vCPU-hours."]}}